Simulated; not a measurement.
{"what": "the Si 2p and O 1s XPS lines at a defect", "defect": "a dangling bond on Si, backed by two O and one Si", "place": "1.4 Å into the amorphous SiO₂ from interface 1, Si(111) under SiO₂", "stack": "SiO₂ on Si(111)", "series": ["XPS lines: the dangling bonds of one stack, in a stack of SiO₂ on Si(111)"], "model": "The clean cell has 273 atoms and is 11.5 × 13.3 Å in the plane. It repeats 18 Å of Si and 12 Å of amorphous SiO₂, with no vacuum. In the plane the Si has r²SCAN's lattice constant (a = 5.444 Å). The film is one small, fully bonded network of about 2.3 g/cm³, which stands in for the glass. The channel's atoms with one, two and three bonds to O number 10, 1 and 0 at interface 1, and 10, 0 and 0 at interface 2. The cell is one of 48 networks that were annealed by switching bonds under a model of springs, with six H atoms on chosen sorts of site. The learned potential PET-MAD relaxed the lowest, and r²SCAN chose among eight for a low energy, a clean gap, a small field in the channel and a usual density. The cell was aged until 47 anneals and pushes with PET-MAD proposed nothing that r²SCAN put 0.01 eV lower. r²SCAN then relaxed its atoms and its period. A real interface has many local structures, and this is only one.", "method": "XPS binding energies by ΔSCF in VASP 6.6.1, with plane waves to 420 eV and PAW potentials, in the screened hybrid HSE06, the meta-GGA r²SCAN and the GGA PBEsol, each self-consistent. A binding energy is the total energy with one core electron taken from one atom, less the ground state's, with the atoms held. The valence electrons relax about the hole. The hole is spherical and has no spin, and the other core electrons are frozen, so there are no multiplets, spin–orbit splittings, satellites or widths. The structures were relaxed beforehand in our DFT code's HSE06. The runs have the one k-point (¼, ¼, ¼). The electron leaves the cell, and the hole's periodic images are removed by this study's own solution of Komsa and Pasquarello's model, with the layers' calculated optical permittivities. That leaves a lone hole at its nearest interface, with the thick layer on each side going on for ever, and with any layer of under 8.5 Å between them as it is. No layer has free carriers. The defect has the lowest form that a search found near its site, from starts that were built by rule or proposed by learned potentials. It's named as it was built, and its bonds show what it became. Only a few of the added and near atoms have a hole. Most near ones were picked for a bond to an added atom or for the largest change of their potential in our DFT code, so they aren't typical. Each charge has the spin that a search for lower electronic states found in our DFT code, and keeps it with the hole. Of the charges that stayed at the defect, those given are up to three that HSE06 has lowest as the Fermi level crosses the gap of Si, with the one at its top, and the neutral one of a bare O vacancy. None under −4 was tried, and those over +4 only for some impurities and added protons. The defect's own images are removed by that model too, with static permittivities, and its cell is lined up with the clean stack at the far atoms. The PAW files are H, O and Si_GW. VASP's warning from BRMIX comes once, as a charged cell's run starts from neutral atoms' densities, and is harmless there. Where mixing didn't settle, a run went on by direct minimisation, and any error from FEXCP is that first try's.", "known_errors": "Against measurements, this study's HSE06 values (r²SCAN's at metals) were off on average by 0.32 eV (28.4%) in 55 shifts of atoms at interfaces or defects (with the right sign in 50 of the 51 of 0.3 eV or more), 0.33 eV (12.1%) in 16 shifts between layers (with the right sign in 16 of the 16 of 0.3 eV or more) and 0.42 eV (42% of a typical shift of 1 eV) in 38 lines counted from another element's or from a metal's Fermi level. Our marks are 25% with nine right signs in ten for each of the first two groups, and 0.5 eV for the third. By those, the first misses. Without GeO₂'s values, whose miss led us to change Ge's PAW file, the first group was 0.29 eV (26.6%) off, and the first misses. 49 more measured values have no calculated one. A measured peak's assignment to a bonding is itself often inferred, and some were measured on another shell, as Ga's and Ge's 3d. Of the shifts in the first two groups, Si's 36 were 0.20 eV (10.8%) off; O's 12 were 0.50 eV (32.1%) off. As a test of the frozen core, HSE06's shifts between gas molecules were set against all-electron ΔSCF in PySCF: Si 2p was, on average over 5 shifts, 0.26 eV (12%) too large; O 1s was, on average over 15 shifts, 0.02 eV (1%) off. In r²SCAN, a cell of twice the area moved six shifts in three clean stacks by up to 0.04 eV (4% of a shift of 1 eV), and a 4 × 4 mesh of k-points by up to 0.01. A shift between two layers includes this model's interface dipole. Its error can only be judged from the band offsets, which have the functional's own error too. In our DFT code's HSE06 its barrier for holes from Si into amorphous SiO₂, as a mean over its interfaces, is 0.90 eV (20%) under the median of 4 laboratories' measurements. Over this study's defects the size checks average 0.02, 0.03 and 0.07 eV at charges 0, ±1 and ±2 (about 9, 3 and 6% of the initial-state changes), though far-reaching forms have none. At ±3 and ±4, where few have one, the correction for the defect's images averages 0.4 eV (25%). No higher charge has one, so those are the least sure. ", "notes": ["An unpaired electron splits the lines of the atoms that it lies on, and the values are of the mean.", "No value is given where it wasn't run, as r²SCAN's hole had drawn electrons into an empty level. That is so in HSE06 for Si146 in charge +1 and Si146 in charge 0.", "No value is given where the hole pulls an empty level under the filled ones, and draws electrons into it, which sudden photoemission need not do. That is so in r²SCAN and PBEsol for Si146 in charge +1, O199 in charge +1 and Si146 in charge 0."], "conventions": "A shift is positive where the binding energy is higher, and counts from a layer's mean line in the clean stack: Si 2p from that of the Si and O 1s from that of the amorphous SiO₂. A mean line is that of the layer's regular inner atoms, with their mean initial state and the mean screening of up to three of them. A shift's initial-state part is that of the core's Kohn–Sham level in the ground state, and its final-state part is the rest, which comes from how the hole is screened. Each binding energy is calculated as a difference from the same line in a gas, and put on an absolute scale by the measured Si 2p at 107.3 eV in SiH₄ (as given in Ozaki, arXiv:1607.05544, 2016) and O 1s at 539.9 eV in H₂O (as given in Huang, J. Chem. Theory Comput., 20, 7990, 2024). A shift uses no measured value. The valence edge of Si is its bulk's, at the layer's middle in the clean stack, in each functional's own bands, and a crystal's includes spin–orbit coupling. Its distance from this cell's last filled level is our DFT code's, with r²SCAN's for PBEsol. A measurement from the Fermi level is higher by that level's height over the edge. An IAO charge is an atom's charge in our DFT code's intrinsic atomic orbitals, in HSE06, without the hole. Atoms keep their numbers in the clean stack. A depth counts from the plane that divides two layers, which an interface's own atoms can lie on either side of. Both interfaces are Si(111) under SiO₂. Added atoms follow the last. A change is an atom's binding energy with the defect, less its own in the clean stack. Places in Å count from the defect's centre, with z across the layers. A size check is what a cell of twice the area, relaxed again, would add to a line's initial-state part, going by the potential at that atom in our DFT code's HSE06. The values don't include it.", "mean_lines_of_the_clean_stack": [{"line": "Si 2p", "layer": "Si", "inner_atoms": 96, "of_which_a_hole_counts_in_the_mean": 1, "shift_eV": "the zero", "Si 2p binding energy from the valence edge of Si, eV": {"HSE06": 99.15, "r²SCAN": 99.3, "PBEsol": 99.62}, "standard_deviation_of_their_initial_state_shifts_in_PBEsol_eV": 0.06, "slope_of_the_layer's_initial_state_shifts_along_z_in_PBEsol_eV_per_nm": 0.0, "part of the line that is screening by the other layers, in the continuum model, eV": 0.03}, {"line": "Si 2p", "layer": "amorphous SiO₂", "inner_atoms": 20, "of_which_a_hole_counts_in_the_mean": 3, "shift_eV": {"HSE06": 3.85, "r²SCAN": 3.96, "PBEsol": 3.58}, "Si 2p binding energy from the valence edge of Si, eV": {"HSE06": 103.0, "r²SCAN": 103.26, "PBEsol": 103.21}, "standard_deviation_of_their_initial_state_shifts_in_PBEsol_eV": 0.15, "slope_of_the_layer's_initial_state_shifts_along_z_in_PBEsol_eV_per_nm": 0.16, "part of the line that is screening by the other layers, in the continuum model, eV": -0.21}, {"line": "O 1s", "layer": "amorphous SiO₂", "inner_atoms": 45, "of_which_a_hole_counts_in_the_mean": 3, "shift_eV": "the zero", "O 1s binding energy from the valence edge of Si, eV": {"HSE06": 532.16, "r²SCAN": 532.48, "PBEsol": 532.66}, "standard_deviation_of_their_initial_state_shifts_in_PBEsol_eV": 0.13, "slope_of_the_layer's_initial_state_shifts_along_z_in_PBEsol_eV_per_nm": 0.16, "part of the line that is screening by the other layers, in the continuum model, eV": -0.2}], "the_same_atoms_in_the_clean_stack": [{"atom": "Si146", "place": "1.4 Å into the amorphous SiO₂ from interface 1", "bonds_angstrom": {"H147": 1.48, "O256": 1.642, "O199": 1.651, "Si135": 2.342}, "iao_charge": 1.18, "Si 2p shift, eV": {"HSE06": 2.08, "r²SCAN": 2.16, "PBEsol": 1.89}, "parts_of_PBEsol's_shift_eV": {"initial_state": 0.69, "final_state": 1.2}}, {"atom": "O199", "place": "1.9 Å into the amorphous SiO₂ from interface 1", "bonds_angstrom": {"Si178": 1.633, "Si146": 1.651}, "bond_angles_degrees": [137], "iao_charge": -0.91, "O 1s shift, eV": {"HSE06": -0.67, "r²SCAN": -0.66, "PBEsol": -0.68}, "parts_of_PBEsol's_shift_eV": {"initial_state": 0.1, "final_state": -0.78}}], "with_the_defect": [{"charge": "+1", "net_spin_moment_mu_B": 0, "Fermi levels at which our DFT code's HSE06 has it lowest of the charges that stayed at the defect, in eV over the valence edge of Si where that layer comes nearest, in a gap of 1.13 eV": [0.0, 0.64], "place": "1.2 Å into the amorphous SiO₂ from interface 1", "atoms_with_a_hole": [{"atom": "Si146", "which": "0.0 Å from the defect's centre", "place": "1.2 Å into the amorphous SiO₂ from interface 1", "bonds_angstrom": {"O256": 1.587, "O199": 1.589, "Si135": 2.31}, "bond_angles_degrees": [118, 119, 123], "iao_charge": 1.38, "size_check_eV": -0.01}, {"atom": "O199", "which": "1.6 Å from the defect's centre", "place": "2.0 Å into the amorphous SiO₂ from interface 1", "bonds_angstrom": {"Si146": 1.589, "Si178": 1.679}, "bond_angles_degrees": [148], "iao_charge": -0.87, "O 1s shift, eV": {"HSE06": 0.7}, "change_eV": {"HSE06": 1.38}, "size_check_eV": -0.01}], "near_atoms_angstrom": {"Si146": [0.0, 0.0, 0.0], "O256": [0.82, 1.09, 0.81], "O199": [-1.07, -0.89, 0.77], "Si135": [0.17, -0.26, -2.29], "Si178": [-1.82, -2.39, 0.91], "Si174": [1.86, 2.42, 0.86], "O232": [-1.77, 2.63, -0.35], "Si129": [-1.91, 0.76, -2.83], "O217": [-1.58, -3.24, -0.44], "O152": [1.61, -0.48, 3.23], "O271": [1.84, 3.11, -0.58], "H153": [0.78, -0.18, 3.6], "Si124": [2.13, 0.87, -2.91], "Si126": [0.19, -2.53, -2.94], "O220": [-1.16, -3.0, 2.22], "Si144": [-1.85, 2.96, -1.99], "O223": [3.35, 1.98, 1.22]}, "PBEsol's initial-state changes of the near atoms' lines, with no hole, eV": {"Si146 2p": 1.99, "O256 1s": 1.5, "O199 1s": 1.52, "Si135 2p": 1.11, "Si178 2p": 0.81, "Si174 2p": 0.81, "O232 1s": 0.63, "Si129 2p": 0.53, "O217 1s": 0.56, "O152 1s": 0.35, "O271 1s": 0.57, "Si124 2p": 0.51, "Si126 2p": 0.54, "O220 1s": 0.59, "Si144 2p": 0.43, "O223 1s": 0.6}}, {"charge": "0", "net_spin_moment_mu_B": 1, "hirshfeld_spins_in_dft's_HSE06": {"Si135": 0.12, "Si146": 0.57}, "Fermi levels at which our DFT code's HSE06 has it lowest of the charges that stayed at the defect, in eV over the valence edge of Si where that layer comes nearest, in a gap of 1.13 eV": [0.64, 1.13], "place": "1.4 Å into the amorphous SiO₂ from interface 1", "atoms_with_a_hole": [{"atom": "Si146", "which": "0.0 Å from the defect's centre", "place": "1.4 Å into the amorphous SiO₂ from interface 1", "bonds_angstrom": {"O256": 1.647, "O199": 1.657, "Si135": 2.361}, "bond_angles_degrees": [105, 111, 113], "iao_charge": 0.99, "size_check_eV": 0.0}, {"atom": "O199", "which": "1.7 Å from the defect's centre", "place": "1.9 Å into the amorphous SiO₂ from interface 1", "bonds_angstrom": {"Si178": 1.637, "Si146": 1.657}, "bond_angles_degrees": [137], "iao_charge": -0.9, "O 1s shift, eV": {"HSE06": -0.84, "r²SCAN": -0.82, "PBEsol": -0.84}, "parts_of_PBEsol's_shift_eV": {"initial_state": 0.29, "final_state": -1.13}, "change_eV": {"HSE06": -0.17, "r²SCAN": -0.16, "PBEsol": -0.16}, "parts_of_PBEsol's_change_eV": {"initial_state": 0.19, "final_state": -0.35}, "size_check_eV": 0.0}], "near_atoms_angstrom": {"Si146": [0.0, 0.0, 0.0], "O256": [0.41, 1.47, 0.62], "O199": [-1.46, -0.55, 0.56], "Si135": [-0.24, 0.1, -2.35], "Si178": [-2.21, -2.0, 0.71], "Si174": [1.43, 2.75, 0.66], "O152": [1.2, -0.04, 3.07], "H153": [0.4, 0.34, 3.42], "O217": [-2.01, -2.91, -0.63], "O220": [-1.61, -2.67, 2.03], "Si124": [1.69, 1.22, -3.09], "Si126": [-0.21, -2.11, -3.13], "O271": [1.46, 3.49, -0.77], "O232": [-2.21, 3.13, -0.55], "Si129": [-2.28, 1.13, -2.98], "O223": [2.96, 2.37, 1.02], "O235": [3.95, 0.63, -0.59]}, "PBEsol's initial-state changes of the near atoms' lines, with no hole, eV": {"Si146 2p": 0.26, "O256 1s": 0.16, "O199 1s": 0.19, "Si135 2p": 0.15, "Si178 2p": 0.07, "Si174 2p": 0.05, "O152 1s": 0.06, "O217 1s": 0.03, "O220 1s": 0.03, "Si124 2p": 0.02, "Si126 2p": 0.01, "O271 1s": 0.03, "O232 1s": 0.01, "Si129 2p": 0.0, "O223 1s": 0.03, "O235 1s": 0.0}}], "median minutes for one hole on 32 CPUs, with each functional starting from the last one's orbitals": {"PBEsol": 5.6, "r²SCAN": 5.9, "HSE06": 21.1}, "run_times": ["single points of the ground state in VASP, in PBEsol, then r²SCAN, then HSE06, 3 runs (272 to 273 atoms): 2,861 to 6,094 s each on 32 vCPUs (AMD EPYC).", "single points with a core hole in VASP, in PBEsol, then r²SCAN, then HSE06, 11 runs (272 to 273 atoms): 1,648 to 3,164 s each on 32 vCPUs (AMD EPYC, Intel Xeon).", "single points with a core hole in VASP, in PBEsol, then r²SCAN, 2 runs (272 atoms): 918 to 2,330 s each on 32 vCPUs (AMD EPYC, Intel Xeon).", "single points with a core hole and no empty bands in VASP, from PBEsol's ground state, in PBEsol, then r²SCAN (272 atoms): 1,386 s on 32 vCPUs (Intel Xeon)."]}